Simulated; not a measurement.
{"formula": "Na6Mn2V4O15", "space_group": "P2/c", "property": "orbital make-up of the electronic states", "method": {"name": "r²SCAN+U (U = 1.7 eV on Mn and 1 eV on V), with Löwdin's projections of the states", "program": "our DFT code", "known_error": "In our tests on eleven compounds of Cr to Ni, VASP's U, which acts on other orbitals than our DFT code's, gave the d states 1 to 9 points more of the valence edge, in one made the lowest empty state another band's, and moved the d states' centre up by up to 0.4 eV and the anion's p down by up to 0.6 in the five where those were compared, while another choice of orbitals often changes a share by 10 to 60% of itself."}, "notes": ["Our DFT code projects the states on free atoms' orbitals, made orthogonal by Löwdin's method, and our own script averages over energy, so counts and shares are approximate.", "A shell's centre is the mean energy of the middle 80% of its filled states, over all its element's atoms, and its marks are the means around their 10% and 90% points. Its count includes its share of the bonds, so a formally empty shell has one too.", "What a shell has below the lowest energy that is counted, as in the 2s bands of N, O and F, is left out, so its count can be short.", "Energies are from the valence-band top, and states are counted down to −12 eV. A shell may have gaps between its marks, so its centre is a mean and needn't be a level. Weight in a distant band can pull a mark far out, and the centre too.", "The U lowers the filled states of the shell that it acts on and raises the empty ones, so these figures depend on its size.", "The shares of the highest filled and the lowest empty state are means over any states that are degenerate with them. Those within 0.3 eV can differ, since a flatter band nearby can outweigh that state.", "The rest of the states lies in shells that aren't named, such as most elements' outer s, or in no orbital, as between the atoms. Most metals' empty p shells aren't projected on, so their neighbours' counts and shares take in part of that weight.", "The remaining notes are on the crystal's structure and ground state.", "In our tests on oxides of divalent Mn or Ni, the gap in r²SCAN with a U was mostly too narrow, by up to 1.8 eV.", "r²SCAN+U can choose the wrong magnetic order, or give one to a crystal that really has none."], "caution": "The crystal's structure or ground state is in some doubt; see the notes after the results.", "values": {"filled_shells": {"Mn 3d": {"electrons_per_atom": 5.1, "centre_eV": -2.33, "lower_mark_eV": -4.8, "upper_mark_eV": -0.3}, "V 3d": {"electrons_per_atom": 3.0, "centre_eV": -4.37, "lower_mark_eV": -5.5, "upper_mark_eV": -2.8}, "O 2p": {"electrons_per_atom": 4.9, "centre_eV": -3.36, "lower_mark_eV": -5.1, "upper_mark_eV": -1.7}}, "shares_within_0.3_eV_of_the_valence_band_top_percent": {"Mn 3d": 53, "O 2p": 33, "V 3d": 8, "the rest": 6}, "shares_within_0.3_eV_of_the_conduction_band_bottom_percent": {"V 3d": 70, "O 2p": 25, "Mn 3d": 1, "the rest": 4}, "shares_of_the_highest_filled_state_percent": {"Mn 3d": 52, "O 2p": 37, "V 3d": 5, "the rest": 5}, "shares_of_the_lowest_empty_state_percent": {"V 3d": 70, "O 2p": 23, "the rest": 6}, "other_spins_edge_below_the_valence_band_top_eV": 1.52, "other_spins_edge_above_the_conduction_band_bottom_eV": 0.07, "top_and_bottom_have_opposite_spins": false}, "structure": {"cell": {"a": 7.326, "b": 5.507, "c": 17.191, "beta": 90.18}, "sites": [["Na", "2e", 0, 0.2628, 0.25], ["Na", "2f", 0.5, 0.3222, 0.25], ["Na", "4g", 0.0393, 0.2277, 0.5946], ["Na", "4g", 0.5058, 0.2316, 0.9209], ["Mn", "4g", 0.2461, 0.2447, 0.4096], ["V", "4g", 0.239, 0.2295, 0.7705], ["V", "4g", 0.241, 0.2707, 0.0533], ["O", "2e", 0, 0.7507, 0.25], ["O", "4g", 0.0594, 0.2305, 0.1162], ["O", "4g", 0.2123, 0.0763, 0.9764], ["O", "4g", 0.2419, 0.5623, 1.0163], ["O", "4g", 0.2699, 0.5709, 0.3444], ["O", "4g", 0.2768, -0.0625, 0.7977], ["O", "4g", 0.3434, 0.3169, 0.6899], ["O", "4g", 0.4516, 0.2067, 0.0905]], "relaxed_in": "r²SCAN+U (U = 1.7 eV on Mn and 1 eV on V)", "starting_structure": "a calculated one from the Materials Project"}, "ground_state": {"method": "r²SCAN+U", "program": "our DFT code", "energy_above_hull_meV_per_atom": 7, "magnetic_order": "ferromagnetic", "kind_of_order_is_decided_in_this_method": false}, "notes_on_the_results": {"notes": ["The remaining notes are on the crystal's structure and ground state.", "The crystal's relaxation moved far from the starting structure.", "The magnetic order is undecided, since the lowest states are too close to rank with confidence."]}, "run_times": {"this_property": ["Our DFT code, r²SCAN+U single point with density of states (54 atoms, 60 k-points, 320-point k-mesh for the density of states, spin-polarised): 12 min on 16 vCPUs (Intel Xeon)."]}}